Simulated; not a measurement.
{"formula": "K2TaBr6", "space_group": "P2_1/c", "property": "refractive index and optical absorption", "method": {"name": "r²SCAN+rVV10 by independent particles, moved to HSE06's gap, without excitons, local fields, phonons or spin–orbit coupling", "program": "dft", "known_error": "We have no test on magnets, and in our tests on 54 other crystals with direct gaps over 1.2 eV, it missed the refractive index measured below the gap by 3% on average."}, "notes": ["Spin–orbit coupling, which is left out, may change the gap and this spectrum.", "The onsets share the error of HSE06's gap. In our one test on a magnet of a 4d or 5d metal HSE06's gap was about 2 eV wider than the measured one, and in 44 magnetic insulators of 3d metals it missed by 0.7 eV on average.", "Coordinates of k are in the reciprocal axes of the conventional cell.", "The remaining notes are on the crystal's structure and ground state.", "Without a U, the gap in r²SCAN+rVV10 of a compound with moments on an open d shell can be several times too narrow.", "The magnetic orders were compared without spin–orbit coupling, which is strong on Ta, and can change which is lowest.", "r²SCAN+rVV10 can choose the wrong magnetic order, or give one to a crystal that really has none."], "caution": "Some of these results are doubtful; see the notes after them.", "structure": {"cell": {"a": 7.334, "b": 7.514, "c": 12.554, "beta": 125.78}, "sites": [["K", "4e", 0.2659, 0.0649, 0.749], ["Ta", "2a", 0, 0, 0], ["Br", "4e", 0.1791, -0.0002, 0.2461], ["Br", "4e", 0.2301, 0.7184, 0.0323], ["Br", "4e", 0.3194, 0.1967, 0.0357]], "relaxed_in": "r²SCAN+rVV10", "starting_structure": "a calculated one from the Open Quantum Materials Database"}, "values": {"refractive_index_at_long_wavelengths": 2.05, "electronic_permittivity": 4.22, "refractive_index_at_589_nm": 1.86, "refractive_index_at_589_nm_by_polarisation": {"along b": 1.83, "nearly perpendicular to the bc plane": 1.85, "at 5° from c": 1.88}, "birefringence_at_long_wavelengths": 0.063, "birefringence_at_589_nm": 0.052, "abbe_number": null, "onset_of_direct_absorption_at_1_per_μm_eV": 1.33, "onset_above_band_gap_eV": 0.12, "onset_of_direct_absorption_at_10_per_μm_eV": 1.37, "direct_absorption_at_589_nm_per_μm": 0, "efficiency_of_an_ideal_solar_cell_0.5_μm_thick_by_direct_absorption_percent": 11.5}, "ground_state": {"method": "r²SCAN+rVV10", "program": "dft", "energy_above_hull_meV_per_atom": 2, "magnetic_order": "ferromagnetic"}, "notes_on_the_results": {"notes": ["Every transition is moved up by 0.84 eV, which makes the least direct gap 1.33 eV, as in HSE06. The band gap in HSE06 is 1.21 eV, and without phonons nothing is absorbed between the two.", "The transition across r²SCAN+rVV10's least direct gap, at a point near k = (0.27, 0.28, −0.39), is forbidden or nearly so: its Kane energy 2|p|²/m is under 0.01 eV. No transition at that point up to 3.0 eV higher has a mean Kane energy of 1 eV. But absorption is strong just above that gap, so the transition across the least direct gap doesn't describe the edge.", "Up to 8 eV, the mean ε₂, smoothed by 0.1 eV, has peaks of 3.9 at 1.4 eV, 4.0 at 4.4 eV and 4.0 at 7.0 eV.", "The mean index rises by 0.2233 from 656 to 486 nm, for an Abbe number of 3.8, which doesn't count, since the crystal absorbs at or near those wavelengths.", "Sunlight (AM1.5G) offers 39.5 mA/cm² above the band gap of 1.21 eV, of which a film 500 nm thick on a mirror, with no reflection at its front, absorbs 14.1 by direct transitions. With only the radiative loss of a perfect absorber with that gap, a film's efficiency would be 11.5%. That is as uncertain as the absorption near the edge.", "The shift exceeds the gap that it corrects, so the strength of the absorption near the edge is uncertain. Where that absorption is strong, the index is uncertain too, even at long wavelengths. In a magnet one shift for all transitions is crude, and those within an ion's own shell, which colour many such crystals, are missing."]}, "run_times": {"this_property": ["HSE06 single point with band energies (18 atoms, 18 k-points, bands at 9 k-points, spin-polarised): 62 s on 32 vCPUs (AMD EPYC).", "r²SCAN+rVV10 single point with independent-particle optics (18 atoms, 128 k-points, 182 bands, k·p interpolation between the k-points, spin-polarised): 2.1 min on 16 vCPUs (AMD EPYC).", "r²SCAN+rVV10 single point with independent-particle optics (18 atoms, 128 k-points, 1 k-point for the optics, 34 empty bands, spin-polarised): 2.2 min on 16 vCPUs (AMD EPYC).", "Together these used 1.7 vCPU-hours."]}}